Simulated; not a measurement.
{"formula": "ZrGeTeSe3", "space_group": "Cmc2_1", "property": "band gap", "method": {"name": "HSE06, without phonons or spin–orbit coupling, but for the values that name the coupling", "program": "dft", "known_error": "In our tests on 27 semiconductors to which it gave under 1 eV, HSE06 missed the measured gap by 0.2 eV on average."}, "notes": ["The change that spin–orbit coupling makes to the gap is from HSE06 made self-consistent with it.", "In our tests on 16 gaps under 4 eV, HSE06 with the coupling was 0.2 eV narrower than measured on average, and it can be 1 eV narrower in an ionic crystal.", "Coordinates of k are in the reciprocal axes of the conventional cell."], "structure": {"cell": {"a": 3.804, "b": 15.383, "c": 10.462}, "sites": [["Zr", "4a", 0, 0.1511, 0], ["Ge", "4a", 0, 0.2743, 0.2037], ["Te", "4a", 0, 0.4945, 0.4735], ["Se", "4a", 0, 0.1233, 0.7315], ["Se", "4a", 0, 0.2285, 0.4286], ["Se", "4a", 0, 0.4026, 0.6769]], "relaxed_in": "r²SCAN+rVV10", "starting_structure": "a calculated one from the Open Quantum Materials Database"}, "values": {"band_gap_eV": 0.96, "gap_type": "indirect, but nearly direct", "valence_top_at": "zone-boundary point k = (0, 1, 0)", "conduction_bottom_at": "zone-boundary point k = (0, 0, 0.5)", "least_direct_gap_eV": 0.97, "least_direct_gap_at": "zone-boundary point k = (0, 1, 0)", "band_gap_with_spin_orbit_eV": 0.9, "least_direct_gap_with_spin_orbit_eV": 0.92}, "ground_state": {"method": "r²SCAN+rVV10", "program": "dft", "energy_above_hull_meV_per_atom": 21, "band_gap_eV": 0.6, "band_gap_with_spin_orbit_eV": 0.56, "magnetic_order": "none"}, "run_times": {"this_property": ["HSE06 single point with band energies, 2 runs (12 atoms): 21 s (20 k-points, bands at 1 k-point) and 51 s (81 k-points, bands at 4 k-points) on 16 vCPUs (AMD EPYC).", "HSE06+SOC single point with band energies (12 atoms, 20 k-points, bands at 1 k-point): 76 s on 32 vCPUs (AMD EPYC).", "Together these used 60 vCPU-minutes."]}}